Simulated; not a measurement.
{"formula": "SbAsSe3", "space_group": "Pnma", "property": "point defect", "of": {"defect": "F on Se's site", "site": ["Se", "4c", 0.1656, 0.25, 0.9725]}, "method": {"name": "HSE06 supercell at one k-point, with the atoms held where r²SCAN+rVV10 left them after a search in PBEsol, and corrected for its size", "program": "VASP 6.6.1, with our DFT code for the band gap and the permittivities, and pydefect 0.10.1 for the correction"}, "notes": ["Charges from +1 to −1 were calculated, in a supercell of 60 atoms whose images lie 9.6 Å apart. There, at one mean-value k-point, away from Γ, VASP relaxed 13 defect structures with PBEsol, and then, with r²SCAN+rVV10, the best at each charge that the defect held. A relaxation stops, often at its first step in the second functional, once it is predicted to gain under 4 meV more in the first or 8 meV in the second, and that gain is counted. One that runs out of steps may have up to 50 meV left. The size correction (after Kumagai and Oba) uses a static permittivity of 23 to 132 by axis. Of three sites it is on the one that is lowest at a charge of +1, by 0.03 and 0.17 eV in PBEsol. Its other charges were started only there, and on another site its levels may differ.", "Only the nearest neighbours are listed, so longer bonds may be left out.", "The remaining notes are on the crystal's structure and ground state.", "Without spin–orbit coupling, a narrow gap in r²SCAN+rVV10 of a compound of Sb, Te, Hg or Tl can be too wide as well as too narrow."], "caution": "Some of these results are doubtful; see the notes after them.", "values": {"host_band_gap_eV": 0.93, "stable_charges": [1, -1], "further_charges_may_be_stable": true, "transition_levels": [{"charges": "+1/-1", "above_valence_band_eV": 0.86, "below_conduction_band_eV": 0.07}]}, "structure": {"cell": {"a": 9.62, "b": 3.872, "c": 13.866}, "sites": [["Sb", "4c", 0.0293, 0.25, 0.1361], ["As", "4c", 0.1468, 0.25, 0.555], ["Se", "4c", 0.1656, 0.25, 0.9725], ["Se", "4c", 0.2991, 0.25, 0.7099], ["Se", "4c", 0.5023, 0.25, 0.1199]], "relaxed_in": "r²SCAN+rVV10", "starting_structure": "a calculated one from the Alexandria database"}, "ground_state": {"method": "r²SCAN+rVV10", "program": "our DFT code", "energy_above_hull_meV_per_atom": 14, "magnetic_order": "none"}, "notes_on_the_results": {"notes": ["VASP then ran HSE06 on three of the defect's structures and on the perfect cell, with the atoms held. Those are the states that were stable in r²SCAN or might become so, and the hybrid hasn't tested any other charge. The valence-band top is the perfect cell's highest level, moved by r²SCAN's step from its k-point to the true top, and the gap of 0.9 eV is HSE06's by our DFT code. These values leave out spin–orbit coupling, which narrows the ground state's gap by 0.03 eV.", "As the Fermi level rises through the gap, the defect's charge goes from +1 to −1. (+1/−1) lies 0.86 eV above the valence-band top and 0.07 eV below the conduction-band bottom. It takes more than one electron at once, but there the charge 0 lies 0.07 eV higher by a hydrogen-like estimate, so near that a negative U isn't shown.", "Counting from the valence-band top, the study from r²SCAN+rVV10's energies, in the same gap, has (+1/−1) at 0.79 eV.", "At a charge of +1, it has 2 Sb at 2.02 to 3.26 Å and 2 As at 2.98 Å, where Se had 3 Sb at 2.62 to 3.09 Å and 2 As at 2.88 Å (of which 1 Sb is now 3.30 Å away), and lies 0.8 Å off the site. At a charge of −1, it has 3 Sb at 2.19 to 2.67 Å, where Se had 3 Sb at 2.62 to 3.09 Å and 2 As at 2.88 Å (of which 2 As are now 3.51 to 3.79 Å away), and lies 1.1 Å off the site.", "The level (+1/−1) lies so near the conduction-band bottom that the charge −1 may not be stable."], "on_the_method": {"known_error": "Twenty donors' levels were 0.13 eV from measured ones on average, but the eight deeper than 0.1 eV were 0.3 off and the worst 1.2."}}, "run_times": {"this_property": ["Our DFT code, r²SCAN single point, 2 runs (20 atoms): 14 s (20 k-points) and 42 s (72 k-points) on 4 vCPUs.", "Our DFT code, r²SCAN single point with band energies (20 atoms, 48 k-points, bands at 75 k-points): 3 s on one H100 GPU.", "Our DFT code, r²SCAN single point with band energies, 4 runs (20 atoms, 48 k-points): from 17 s (bands at 17 k-points) to 67 s (bands at 24 k-points) on 4 vCPUs, summing to 2.1 min.", "Our DFT code, HSE06 single point with band energies (20 atoms, 32 k-points, bands at 9 k-points): 10 min on 32 vCPUs (Intel Xeon).", "Our DFT code, r²SCAN single point with band energies (20 atoms, 48 k-points, bands at 4 k-points): 35 s on 4 vCPUs (Intel Xeon 6975P-C).", "Our DFT code, r²SCAN DFPT Γ-point phonons, permittivity and Born charges with their ground state (20 atoms, 72 k-points, further k-points of its own for the field's response): 14 s on one H100 GPU.", "pydefect, finite-size charge corrections, 20 runs: 2 to 6 s each on 4 vCPUs (AMD EPYC), summing to 53 s.", "Its runs, timed or not, include those on the perfect crystal, and the semilocal search for the defect's structures."]}}